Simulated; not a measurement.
{"formula": "La5AgBi3", "space_group": "P6_3/mcm", "property": "electric field gradients and quadrupole couplings", "method": {"name": "r²SCAN+rVV10", "program": "dft", "known_error": "These runs use the DFT code's usual PAW data, as the ground state did."}, "notes": ["Spin–orbit coupling is left out, which can move the gradients at and beside Bi. In our tests it moved some heavy elements' by next to nothing, and Bi's in Bi₂Se₃ by over half.", "The gradients are those of the magnetic state, whose order, uneven filling of the orbitals or slight distortion can give a site a gradient or an asymmetry that the structure's symmetry forbids. Where it makes a site's atoms differ, the largest is given. An NQR line leaves out the hyperfine field of that order, which would split it."], "caution": "Some of these results are doubtful; see the notes after them.", "structure": {"cell": {"a": 9.857, "c": 6.741}, "sites": [["La", "4d", "1/3", "2/3", 0], ["La", "6g", 0.2724, 0, 0.25], ["Ag", "2b", 0, 0, 0], ["Bi", "6g", 0.6227, 0, 0.25]], "relaxed_in": "r²SCAN+rVV10", "starting_structure": "a guess, made by putting other elements into a known structure and scaling its cell"}, "values": {"sites": {"La1": {"Vzz_1e21_V_per_m2": 11.9, "asymmetry": 0.0, "isotope": "139La", "quadrupole_coupling_size_MHz": 59.3, "highest_NQR_line_MHz": 12.7}, "La2": {"Vzz_1e21_V_per_m2": -3.3, "asymmetry": 0.51, "isotope": "139La", "quadrupole_coupling_size_MHz": 16.4, "highest_NQR_line_MHz": 3.43}, "Ag": {"Vzz_1e21_V_per_m2": -5.7, "asymmetry": 0.0}, "Bi": {"Vzz_1e21_V_per_m2": -5.28, "asymmetry": 0.88, "Vzz_axis": "at right angles to c", "isotope": "209Bi", "quadrupole_coupling_size_MHz": 53.8, "highest_NQR_line_MHz": 8.38}}}, "ground_state": {"method": "r²SCAN+rVV10", "program": "dft", "energy_above_hull_meV_per_atom": 16, "magnetic_order": "ferromagnetic", "kind_of_order_is_decided_in_this_method": false}, "notes_on_the_results": {"notes": ["The gradients are for atoms at rest. Vzz is the tensor's principal value of largest size. A coupling is the size of eQVzz/h, for the isotope's tabulated quadrupole moment Q (Stone, IAEA, INDC(NDS)-0833, 2021, and for Bi arXiv:2503.19488). A site's number counts its element's sites in the structure's order.", "By Löwdin's projections in the DFT code, Bi's p orbital along the axis of Vzz holds 1.24 electrons, and the two across it 1.24 each on average. These counts move charge from anions to cations, so they compare only between sites with like neighbours, and to about 0.03 electron. In our tests an imbalance of under 0.2 electron followed the gradient poorly.", "At La1, La2 and Ag, a coarser mesh of k-points may change the gradient by up to a quarter, or by 0.04 × 10²¹ V/m² where it is small.", "Where the asymmetry is near 1, Vzz's sign and axis say little.", "The remaining notes are on the crystal's structure and ground state.", "The magnetic order is undecided, since the lowest states are too close to rank with confidence. DFT often gives a metal weak moments that the real one lacks, so this one's may not be real."]}, "run_times": {"this_property": ["r²SCAN+rVV10 single point with electric field gradients (18 atoms, 490 k-points, spin-polarised): 7.7 min on 16 vCPUs (Intel Xeon).", "r²SCAN+rVV10 single point with electric field gradients on a coarser k-mesh as a check (18 atoms, 200 k-points, spin-polarised): 3.9 min on 4 vCPUs (Intel Xeon).", "r²SCAN+rVV10 single point (18 atoms, 200 k-points, spin-polarised): 17 min on 16 vCPUs (Intel Xeon).", "Together these used 6.7 vCPU-hours."]}}